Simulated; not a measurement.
{"formula": "GdReB4", "space_group": "Pbam", "property": "surface energy and work function", "of": {"face": "(1 0 0)", "termination": "B (out of GdReB2), with B at 0.46 Å, GdReB (out of GdReB2) at 1.43 Å and B at 2.03 Å beneath it as cut"}, "method": {"name": "r²SCAN on a slab", "program": "dft", "known_error": "In our r²SCAN tests on four faces of Fe and Ni, work functions were 0.25 to 1.0 eV too low, and Fe's mean surface energy matched measurement; other magnets' are untested."}, "notes": ["The slab was started in the crystal's magnetic order, and no other was tried at the face.", "The surface stress is rough: in our test on one face of a metal, it went from 0.8 to 1.9 N/m with the mesh and the thickness.", "The moments are sizes, for each element's outermost atoms, however deep those lie. Each is within a sphere whose radius is about 0.4 of its atom's shortest bond, so a change in that bond at the face changes the value by that alone.", "The cut isn't flat, but goes round some atoms.", "The cut breaks 47.6 Gd–B (2.68 to 2.82 Å), 14.3 Gd–Re (3.05 to 3.12 Å), 9.5 B–B (1.81 to 1.84 Å) and 4.8 Gd–Gd (3.78 Å) bonds per nm², for the two new faces together.", "The slab is bare and stoichiometric. A learned potential (PET-OMat, with Tb for Gd) chose its cut and starting positions, from which r²SCAN relaxed it. A reconstruction may have been missed, and no other thickness was tried.", "The values leave out spin–orbit coupling.", "The remaining notes are on the crystal's structure and ground state.", "r²SCAN can choose the wrong magnetic order in a metal."], "caution": "The crystal's structure or ground state is in some doubt; see the notes after the results.", "values": {"surface_energy_J_per_m2": 2.67, "work_function_eV": 4.21, "tensile_surface_stress_averaged_over_directions_N_per_m": 1.8, "outer_atoms_move_out_from_slab_middle_A": {"B": -0.33}, "moment_within_spheres_of_topmost_atoms_μB": {"Gd": 6.98}, "their_moment_within_spheres_in_the_crystal_μB": {"Gd": 6.94}}, "structure": {"cell": {"a": 5.99, "b": 11.589, "c": 3.626}, "sites": [["Gd", "4g", 0.1254, 0.1505, 0], ["Re", "4g", 0.1312, 0.4135, 0], ["B", "4h", 0.0235, 0.6912, 0.5], ["B", "4h", 0.1133, 0.5468, 0.5], ["B", "4h", 0.1381, 0.9683, 0.5], ["B", "4h", 0.2149, 0.8159, 0.5]], "relaxed_in": "r²SCAN", "starting_structure": "a calculated one from the Materials Project", "slab": {"atoms": 96, "thickness_A": 12.0, "surface_cell": {"a": 7.25, "b": 11.59, "gamma": 90.0}}}, "ground_state": {"method": "r²SCAN", "program": "dft", "energy_above_hull_meV_per_atom": 0, "magnetic_order": "antiferromagnetic", "kind_of_order_is_decided_in_this_method": false}, "notes_on_the_results": {"notes": ["The remaining notes are on the crystal's structure and ground state.", "The magnetic order is undecided, since the lowest states are too close to rank with confidence."]}, "run_times": {"this_property": ["The learned potential PET-OMat, first guess at the structure, which DFT may not use (48 atoms): 8 s on 4 vCPUs (AMD EPYC).", "The learned potential PET-OMat, screening and relaxations of candidate slabs, 4 runs: from 70 s (at most 96 atoms, 1 face) to 3.3 min (at most 186 atoms, 3 faces) on 16 vCPUs (AMD EPYC), summing to 9.1 min.", "r²SCAN relaxation in a fixed cell, 3 runs (spin-polarised, cell with vacuum): from 88 s (48 atoms, 35 k-points, 7 steps) to 21 min (144 atoms, 14 k-points, 17 steps) on 16 vCPUs, summing to 25 min.", "r²SCAN single point, 6 runs (spin-polarised): from 76 s (48 atoms, 440 k-points) to 7.8 min (144 atoms, 30 k-points, cell with vacuum) on 16 vCPUs (Intel Xeon), summing to 20 min.", "Together these used 14 vCPU-hours.", "These runs were for 3 cuts of its faces together."]}}